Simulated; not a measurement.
{"formula": "Y4Ga6Al7", "space_group": "Im-3m", "property": "plasma frequency and Fermi velocity", "method": {"name": "r²SCAN", "program": "The DFT code and BoltzTraP2 26.3.1", "known_error": "In our tests on 28 metals, its plasma frequencies missed the measured ones by 13% in the median and were mostly too high, most of all in the magnets Fe and FeSn, at 1.7 and 2.6 times the measured."}, "notes": ["BoltzTraP2 interpolated the bands from 195 irreducible k-points. The sums over the Fermi surface are at 300 K, without spin–orbit coupling. The plasma frequency is Drude's, unscreened. All electrons are taken to have one mean free path λ, which isn't calculated. Correlations that make electrons heavier are left out."], "structure": {"cell": {"a": 8.647}, "sites": [["Y", "8c", 0.25, 0.25, 0.25], ["Ga", "12e", 0.31, 0, 0], ["Al", "2a", 0, 0, 0], ["Al", "12d", 0.25, 0, 0.5]], "relaxed_in": "r²SCAN", "starting_structure": "a calculated one from the Alexandria database"}, "values": {"plasma_frequency_eV": 4.24, "rms_fermi_velocity_1e5_m_per_s": 6.17, "resistivity_times_mean_free_path_1e-16_ohm_m2": 18.8}, "ground_state": {"method": "r²SCAN", "program": "dft", "energy_above_hull_meV_per_atom": 30, "magnetic_order": "none"}, "notes_on_the_results": {"notes": ["On their own k-mesh, these sums have 0.34 states per eV and atom at the Fermi level."]}, "run_times": {"this_property": ["r²SCAN single point with band energies (17 atoms, 6×6×6 k-mesh, bands at 20 k-points): 10 s on 4 vCPUs (AMD EPYC).", "r²SCAN single point with band energies, 6 runs (17 atoms, 6×6×6 k-mesh): from 9 s (bands at 35 k-points) to 24 s (bands at 320 k-points) on 16 vCPUs (AMD EPYC), summing to 95 s.", "BoltzTraP2, band interpolation and Boltzmann transport, 4 runs (17 atoms, 9 bands): from 5 s (20 irreducible k-points) to 8 s (195 irreducible k-points) on 4 vCPUs (Intel Xeon), summing to 27 s.", "Together these used 28 vCPU-minutes."]}}